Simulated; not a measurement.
{"formula": "CuMgInTe3", "space_group": "Cm", "property": "point defect", "of": {"defect": "N on Te's site", "site": ["Te", "2a", 0.8448, 0, 0.5957]}, "method": {"name": "r²SCAN+rVV10 supercell at one k-point, searched from several starting structures in PBEsol, corrected for its size, and set against HSE06's band edges", "program": "VASP 6.6.1, with our DFT code for the band edges and the permittivity, and pydefect 0.10.1 for the correction", "known_error": "Twenty-four acceptors' levels were 0.26 eV from measured ones on average, and mostly too deep; formation energies were 0.5 eV off for Schottky and Frenkel pairs, nearly all in halides, and a like calculation of neutral oxygen vacancies was 0.8 eV off."}, "notes": ["N₂ is taken as no richer than at 1000 K and 1 bar, and all else is at 0 K.", "Only the nearest neighbours are listed, so longer bonds may be left out.", "The remaining notes are on the crystal's structure and ground state.", "r²SCAN+rVV10 puts Cu's and Ag's filled d levels too high, so such a compound's gap is typically 0.6 to 1.1 eV too narrow, and can close.", "With spin–orbit coupling a gap in r²SCAN+rVV10 is usually too narrow, so it needn't be nearer the real one than the gap without."], "caution": "Some of these results are doubtful; see the notes after them.", "structure": {"cell": {"a": 14.748, "b": 4.443, "c": 6.277, "beta": 115.18}, "sites": [["Cu", "2a", 0, 0, 0], ["Mg", "2a", 0.3384, 0, 0.3245], ["In", "2a", 0.6631, 0, 0.6373], ["Te", "2a", 0.1572, 0, 0.9131], ["Te", "2a", 0.4985, 0, 0.2042], ["Te", "2a", 0.8448, 0, 0.5957]], "relaxed_in": "r²SCAN+rVV10", "starting_structure": "a calculated one, made by putting other elements into a structure from the Materials Project or the Crystallography Open Database and relaxing it with the learned potential PET-OMat"}, "values": {"host_band_gap_eV": 1.42, "stable_charges": [0, -1], "transition_levels": [{"charges": "0/-1", "above_valence_band_eV": 0.05, "below_conduction_band_eV": 1.37, "kind": "shallow acceptor"}], "formation_energy_with_fermi_level_at_valence_band_top_eV": {"0": 2.67, "-1": 2.72}, "formation_energy_with_fermi_level_in_mid_gap_eV": 2.01, "growth_for_these_energies": {"favours_the_defect": "most", "chemical_potentials_from_elements_at_0_K_eV": {"N": -1.03, "Te": -0.45}, "in_equilibrium_with": ["the phases into which the crystal would decompose, in its place", "elemental Cu", "N₂ gas at 1000 K and 1 bar", "solid CuInTe₂ from the Materials Project", "solid InTe (structure by analogy)"]}}, "ground_state": {"method": "r²SCAN+rVV10", "program": "our DFT code", "energy_above_hull_meV_per_atom": 27, "magnetic_order": "none"}, "notes_on_the_results": {"notes": ["Charges from +1 to −1 were calculated, in a supercell of 48 atoms whose images lie 10.9 Å apart. There, at one mean-value k-point, away from Γ, VASP relaxed twelve defect structures with PBEsol, and then, with r²SCAN+rVV10, the best at each charge that the defect held. A relaxation stops, often at its first step in the second functional, once it is predicted to gain under 4 meV more in the first or 8 meV in the second, and that gain is counted. One that runs out of steps may have up to 50 meV left. The size correction (after Kumagai and Oba) uses a static permittivity of 10.5 to 11.0 by axis. Of three sites it is on the one that is lowest at a charge of −1, by 0.33 and 0.62 eV in PBEsol. Its other charges were started only there, and on another site its levels may differ.", "Aligned by the mean electrostatic potential, HSE06's valence-band top lies 0.45 eV below r²SCAN+rVV10's, and its conduction-band bottom 0.11 eV above r²SCAN+rVV10's, whose gap is 0.86 eV with the supercell's settings. These values leave out spin–orbit coupling, which narrows the ground state's gap by 0.12 eV. Unless it is said below, a deep level stays put while those edges move, so its depth changes by that edge's shift.", "The level (0/−1) is shallow: no deeper state of its hole was found by a search that began in PBEsol, and a hydrogen-like model with a calculated band mass of 0.43 free-electron masses binds it by roughly 0.051 eV.", "At a charge of −1, it has 1 Cu at 1.96 Å, 2 Mg at 2.03 Å and 1 In at 2.16 Å, where Te had 1 Cu at 2.60 Å, 2 Mg at 2.78 Å and 1 In at 2.80 Å, and one Cu atom has moved 0.8 Å towards the defect's site.", "These energies put the crystal 27 meV per atom above its competing phases of other formulas, which is within the functional's error, so it is taken as level with them, which narrows the chemical potentials' range or fixes them.", "With the Fermi level at the valence-band top, the formation energy is 5.55 eV at a charge of +1. By these runs that charge is never stable, and in a larger cell the defect may not keep it."]}, "run_times": {"this_property": ["Our DFT code, r²SCAN single point, 2 runs (6 atoms): 12 s (48 k-points) and 22 s (192 k-points) on 4 vCPUs (AMD EPYC).", "Our DFT code, r²SCAN single point with band energies, 2 runs (6 atoms, 135 k-points): 18 s (bands at 22 k-points) and 35 s (bands at 164 k-points) on 4 vCPUs (AMD EPYC).", "Our DFT code, HSE06 single point with band energies (6 atoms, 72 k-points, bands at 3 k-points): 80 s on 16 vCPUs (AMD EPYC).", "Our DFT code, r²SCAN single point with band energies (6 atoms, 135 k-points, bands at 4 k-points): 12 s on 4 vCPUs (Intel Xeon 6975P-C).", "Our DFT code, r²SCAN DFPT Γ-point phonons, permittivity and Born charges with their ground state (6 atoms, 135 k-points, further k-points of its own for the field's response): 4.6 min on 4 vCPUs (Intel Xeon 6975P-C).", "pydefect, finite-size charge corrections, 15 runs: 1 to 3 s each on 4 vCPUs (AMD EPYC), summing to 33 s.", "Its runs, timed or not, include those on the perfect crystal, and any on an element, but not those behind its hull of competing phases."]}}